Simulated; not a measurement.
{"formula": "Pd9AgZn2", "space_group": "P4/mmm", "property": "plasma frequency and Fermi velocity", "method": {"name": "r²SCAN", "program": "The DFT code and BoltzTraP2 26.3.1", "known_error": "In our tests on 28 metals, its plasma frequencies missed the measured ones by 13% in the median and were mostly too high, most of all in the magnets Fe and FeSn, at 1.7 and 2.6 times the measured."}, "notes": ["BoltzTraP2 interpolated the bands from 13311 irreducible k-points. The sums over the Fermi surface are at 300 K, without spin–orbit coupling. The plasma frequency is Drude's, unscreened. All electrons are taken to have one mean free path λ, which isn't calculated. Correlations that make electrons heavier are left out."], "structure": {"cell": {"a": 3.921, "c": 11.57}, "sites": [["Pd", "1a", 0, 0, 0], ["Pd", "2e", 0, 0.5, 0.5], ["Pd", "2g", 0, 0, 0.3364], ["Pd", "4i", 0, 0.5, 0.1739], ["Ag", "1c", 0.5, 0.5, 0], ["Zn", "2h", 0.5, 0.5, 0.3368]], "relaxed_in": "r²SCAN", "starting_structure": "a calculated one from the Alexandria database"}, "values": {"plasma_frequency_eV": 4.98, "rms_fermi_velocity_1e5_m_per_s": 3.77, "resistivity_times_mean_free_path_1e-16_ohm_m2": 9.52, "lowest_plasma_frequency_eV": 4.74, "highest_plasma_frequency_eV": 5.09, "resistivity_times_mean_free_path_along_best_axis_1e-16_ohm_m2": 9.15, "resistivity_times_mean_free_path_along_worst_axis_1e-16_ohm_m2": 10.3}, "ground_state": {"method": "r²SCAN", "program": "dft", "energy_above_hull_meV_per_atom": 27, "magnetic_order": "none"}, "notes_on_the_results": {"notes": ["The plasma frequency is 5.09 eV in the ab plane and 4.74 along c, with a root mean square of 4.98. On their own k-mesh, these sums have 0.99 states per eV and atom at the Fermi level.", "The resistivity times λ is 9.15 × 10⁻¹⁶ Ω m² in the ab plane and 10.3 along c, with a harmonic mean of 9.52."]}, "run_times": {"this_property": ["r²SCAN single point with band energies (12 atoms, 256 k-points, bands at 56 k-points): 51 s on 4 vCPUs (Intel Xeon).", "r²SCAN single point with band energies, 36 runs (12 atoms, 256 k-points): from 13 s (bands at 600 k-points) to 73 s (bands at 760 k-points) on 16 vCPUs, summing to 21 min.", "BoltzTraP2, band interpolation and Boltzmann transport, 5 runs (12 atoms, 11 bands): from 6 s (56 irreducible k-points) to 33 s (1,800 irreducible k-points) on 4 vCPUs (AMD EPYC), summing to 70 s.", "BoltzTraP2, band interpolation and Boltzmann transport, 2 runs (12 atoms, 11 bands): 2.2 min (4,908 irreducible k-points) and 18 min (13,311 irreducible k-points) on 32 vCPUs.", "Together these used 17 vCPU-hours."]}}